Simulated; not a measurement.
{"formula": "SrThBr6", "space_group": "Pmma", "property": "Seebeck coefficient against doping and temperature", "of": {"carriers": "electrons"}, "method": {"name": "Boltzmann equation at a constant relaxation time, on HSE06's bands with spin–orbit coupling", "program": "The DFT code and BoltzTraP2 26.3.1", "known_error": "In our only tests with gaps over 1 eV in r²SCAN, on three oxides and TiCoSb, whose gaps reach 2.2 eV, it fell short of all 14 measured coefficients, typically by a third. Our tests had bands that were fitted to HSE06's levels at fewer k-points. Our checks add no k-points between the lines that a note describes, so a value can occasionally be off by several times what they show, above all where many bands cross near an edge, as in a supercell."}, "notes": ["Each mass is that of one parabolic band with as many electrons and the same conductivity or Seebeck coefficient.", "The values without an axis are for grains of all orientations side by side.", "While one sign of carrier conducts, the coefficient depends on how the relaxation time changes with energy, and not on its length. The second set of values has scattering in proportion to the density of states, which in doped crystals missed measurements by more, nearly always falling short, and sometimes had the wrong sign.", "The highest power factor is sought among the dopings of 10¹⁷ to 10²¹ per cm³ that give the coefficient the carriers' own sign, and leave the Fermi level within 0.5 eV of the gap.", "Doping only moves the Fermi level in the static crystal's bands, which is crude at 10²¹ per cm³. Phonon drag and polarons are left out, and whether the crystal can be so doped or so heated isn't calculated.", "The remaining notes are on the crystal's structure and ground state.", "The gap of a halide in r²SCAN+rVV10 is typically 25 to 35% too narrow, by our tests.", "With spin–orbit coupling a gap in r²SCAN+rVV10 is usually too narrow, so it needn't be nearer the real one than the gap without."], "values": {"net_doping_per_cm3": [1e+18, 1e+19, 1e+20, 1e+21], "seebeck_coefficient_microvolt_per_K": {"300 K": [-573, -375, -185, -28], "600 K": [-653, -455, -258, -74], "900 K": [-702, -503, -306, -113]}, "seebeck_coefficient_with_scattering_by_density_of_states_microvolt_per_K": {"300 K": [-519, -322, -136, 29], "600 K": [-605, -407, -210, -19], "900 K": [-657, -459, -261, -63]}, "seebeck_coefficient_by_axis_microvolt_per_K": {"a": {"300 K": [-584, -387, -196, -32], "600 K": [-660, -461, -264, -74], "900 K": [-701, -502, -304, -106]}, "b": {"300 K": [-571, -374, -181, -14], "600 K": [-646, -448, -251, -67], "900 K": [-700, -502, -305, -118]}, "c": {"300 K": [-538, -341, -152, -56], "600 K": [-646, -448, -255, -100], "900 K": [-708, -510, -313, -130]}}, "conductivity_over_relaxation_time_1e18_per_ohm_m_s": {"300 K": [0.011, 0.11, 0.99, 4.7], "600 K": [0.0059, 0.059, 0.56, 3.3], "900 K": [0.0034, 0.033, 0.32, 2.2]}, "conductivity_over_relaxation_time_by_axis_1e18_per_ohm_m_s": {"a": {"300 K": [0.015, 0.15, 1.4, 7.9], "600 K": [0.0088, 0.088, 0.83, 5.2], "900 K": [0.0051, 0.051, 0.49, 3.4]}, "b": {"300 K": [0.013, 0.13, 1.2, 5.0], "600 K": [0.007, 0.069, 0.65, 3.5], "900 K": [0.0038, 0.038, 0.37, 2.5]}, "c": {"300 K": [0.0044, 0.043, 0.35, 1.3], "600 K": [0.002, 0.02, 0.18, 1.1], "900 K": [0.0011, 0.011, 0.11, 0.78]}}, "fermi_level_above_the_conduction_band_bottom_eV": {"300 K": [-0.11, -0.05, 0.02, 0.13], "600 K": [-0.3, -0.18, -0.05, 0.1], "900 K": [-0.51, -0.33, -0.15, 0.05]}, "conductivity_mass_in_electron_masses": {"300 K": [2.6, 2.6, 2.9, 6.0], "600 K": [4.7, 4.8, 5.1, 8.7], "900 K": [8.4, 8.4, 8.8, 13]}, "seebeck_mass_in_electron_masses": {"300 K": [1.9, 1.8, 1.8, 0.93], "600 K": [1.7, 1.7, 1.7, 1.3], "900 K": [1.7, 1.7, 1.6, 1.4]}, "highest_power_factor_over_relaxation_time_1e10_W_per_m_K2_s": {"300 K": 3.4, "600 K": 4.2, "900 K": 4.0}, "doping_at_that_power_factor_per_cm3": {"300 K": 1e+20, "600 K": 2e+20, "900 K": 4e+20}, "seebeck_coefficient_at_that_power_factor_microvolt_per_K": {"300 K": -173, "600 K": -191, "900 K": -198}, "gap_of_these_bands_eV": 3.68}, "structure": {"cell": {"a": 9.215, "b": 4.387, "c": 11.785}, "sites": [["Sr", "2e", 0.25, 0, 0.2379], ["Th", "2f", 0.25, 0.5, 0.7657], ["Br", "2e", 0.25, 0, 0.592], ["Br", "2f", 0.25, 0.5, 0.0487], ["Br", "4i", 0.0672, 0, 0.8638], ["Br", "4j", 0.0491, 0.5, 0.3483]], "relaxed_in": "r²SCAN+rVV10", "starting_structure": "a calculated one from the Materials Project"}, "ground_state": {"method": "r²SCAN+rVV10", "program": "dft", "energy_above_hull_meV_per_atom": 32, "magnetic_order": "none"}, "notes_on_the_results": {"notes": ["HSE06's levels were calculated at every k-point. A rough fit to them, from r²SCAN's bands, served only to choose the first of those k-points.", "The bands have a gap of 3.68 eV, against a gap of 2.69 eV in r²SCAN with spin–orbit coupling. HSE06 places f bands only roughly, so these results would be unreliable if the narrow f bands of Th lay near a band edge, which this calculation doesn't tell.", "Within 0.3 eV of their bottom, the conduction bands have minima at Γ (one valley) and at the zone-boundary point k = (0.5, 0, 0) (one valley, 0.21 eV higher). Here k is in the reciprocal axes of the conventional cell. Valleys with a barrier of under 15 meV between them count as one. Where two bands cross, the interpolation can make the crossing look like a valley.", "The sums count the calculated bands' states within 1.2 eV of the band edges, with BoltzTraP2's limit on the Fermi function's argument (fd._FD_XMAX) set to 60. For the second set, our script finds the mean squared velocity at each energy in bins of 0.005 meV, on up to eight randomly shifted k-meshes.", "BoltzTraP2 interpolated the bands from 207 k-points that symmetry leaves distinct, and misses further points near the edges by about 1 meV. The crystal's lattice planes lie up to 11.8 Å apart, so each k-point near a band edge was put on a line of 16 across the zone, at right angles to those planes. As a check, the sums were repeated with lines of half as many, and with a Fourier series that is smoother from one line to the next, each time with other random shifts. That changes the given tables of Seebeck coefficients and conductivities by 2% or less, with a coefficient's size taken as at least 86 μV/K and at most 500."]}, "run_times": {"this_property": ["r²SCAN single point, 2 runs (16 atoms): 13 s (24 k-points) and 20 s (84 k-points) on 4 vCPUs (AMD EPYC).", "r²SCAN single point with band energies (16 atoms, 24 k-points, bands at 55 k-points): 13 s on 16 vCPUs (AMD EPYC).", "r²SCAN single point with band energies (16 atoms, 24 k-points, bands at 14 k-points): 16 s on 4 vCPUs (AMD EPYC).", "r²SCAN+SOC single point with band energies, 5 runs (16 atoms, 24 k-points): from 11 s (bands at 16 k-points) to 55 s (bands at 52 k-points) on 16 vCPUs, summing to 1.9 min.", "Gaussian-process model of a hybrid's correction to the bands, 4 runs: 1 to 2 s each on 4 vCPUs (AMD EPYC), summing to 7 s.", "HSE06+SOC single point with band energies, 3 runs (16 atoms, 8 k-points, light settings): from 92 s (bands at 12 k-points) to 5.4 min (bands at 18 k-points) on 16 vCPUs, summing to 10 min.", "HSE06+SOC single point with band energies, 3 runs (16 atoms, 8 k-points, light settings): from 17 min (bands at 84 k-points) to 20 min (bands at 85 k-points) on 16 vCPUs (Intel Xeon), summing to 57 min.", "BoltzTraP2, band interpolation and Boltzmann transport, 3 runs (16 atoms, 24 bands): from 27 s (115 irreducible k-points) to 30 s (207 irreducible k-points) on 4 vCPUs (AMD EPYC), summing to 87 s.", "BoltzTraP2, band interpolation and search for valleys (16 atoms, 24 bands, 36 irreducible k-points): 4 s on 4 vCPUs (AMD EPYC).", "Together these used 19 vCPU-hours."]}}